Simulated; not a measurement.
{"formula": "AuZn5", "space_group": "Cm", "property": "plasma frequency and Fermi velocity", "method": {"name": "r²SCAN", "program": "The DFT code and BoltzTraP2 26.3.1", "known_error": "In our tests on 28 metals, its plasma frequencies missed the measured ones by 13% in the median and were mostly too high, most of all in the magnets Fe and FeSn, at 1.7 and 2.6 times the measured."}, "notes": ["BoltzTraP2 interpolated the bands from 1828 irreducible k-points. The sums over the Fermi surface are at 300 K, without spin–orbit coupling. The plasma frequency is Drude's, unscreened. All electrons are taken to have one mean free path λ, which isn't calculated. Correlations that make electrons heavier are left out."], "caution": "The crystal's structure or ground state is in some doubt; see the notes after the results.", "values": {"plasma_frequency_eV": 7.59, "rms_fermi_velocity_1e5_m_per_s": 13.3, "resistivity_times_mean_free_path_1e-16_ohm_m2": 11.7, "lowest_plasma_frequency_eV": 7.29, "highest_plasma_frequency_eV": 7.93, "resistivity_times_mean_free_path_along_best_axis_1e-16_ohm_m2": 11.3, "resistivity_times_mean_free_path_along_worst_axis_1e-16_ohm_m2": 12.1}, "structure": {"cell": {"a": 9.839, "b": 2.845, "c": 6.45, "beta": 102.65}, "sites": [["Au", "2a", 0, 0, 0], ["Zn", "2a", 0.0581, 0, 0.6081], ["Zn", "2a", 0.334, 0, 0.6674], ["Zn", "2a", 0.3925, 0, 0.288], ["Zn", "2a", 0.6723, 0, 0.3392], ["Zn", "2a", 0.723, 0, 0.9448]], "relaxed_in": "r²SCAN", "starting_structure": "a calculated one from the Alexandria database"}, "ground_state": {"method": "r²SCAN", "program": "dft", "energy_above_hull_meV_per_atom": 31, "magnetic_order": "none"}, "notes_on_the_results": {"notes": ["The plasma frequency is 7.93 eV at 11° from [101], 7.53 at 13° from [10−1] and 7.29 along b, with a root mean square of 7.59. On their own k-mesh, these sums have 0.18 states per eV and atom at the Fermi level.", "The resistivity times λ is 11.3 × 10⁻¹⁶ Ω m² at 26° from [101], 11.9 at 2° from [10−1] and 12.1 along b, with a harmonic mean of 11.7.", "The remaining notes are on the crystal's structure and ground state.", "Another structure of this formula, one from Alexandria in space group P-62m, lies 29 meV per atom below the crystal."]}, "run_times": {"this_property": ["r²SCAN single point with band energies (6 atoms, 480 k-points, bands at 257 k-points): 35 s on 4 vCPUs (Intel Xeon).", "r²SCAN single point with band energies, 5 runs (6 atoms, 480 k-points): from 11 s (bands at 320 k-points) to 18 s (bands at 914 k-points) on 16 vCPUs, summing to 79 s.", "BoltzTraP2, band interpolation and Boltzmann transport, 3 runs (6 atoms, 4 bands): from 9 s (257 irreducible k-points) to 18 s (1,828 irreducible k-points) on 4 vCPUs (Intel Xeon), summing to 36 s.", "Together these used 26 vCPU-minutes."]}}